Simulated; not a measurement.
{"subject": "InGaZnO₄ with Ce on 11.1% of the Zn sites (1.4×10²¹ cm⁻³)", "series": ["Dopants on 11.1% of the Zn sites of InGaZnO₄ (1.4×10²¹ cm⁻³)", "Ce on Zn in InGaZnO₄"], "host": {"name": "InGaZnO₄", "space_group": "R3m", "conventional_vectors_ang": {"a": [-1.655, 2.867, 0.0], "b": [3.311, 0.0, 0.0], "c": [0.0, 0.0, -25.765]}, "about": "Its lattice was relaxed beforehand in our DFT code, with r²SCAN. It's a crystal with its Ga and Zn in separate layers. Real IGZO has those mixed, and in transistors is mostly amorphous.", "conduction_edge_at": "Γ", "valence_edge_at": "0.33 of the way from Γ to Z"}, "cell": {"about": "One neutral dopant in a periodic cell with the undoped lattice, so the dopants form an ordered array, all of them substitutional, with no pairs, clusters or compensating defects. It doesn't show whether so much can be dissolved, or how much of it would be active in a real sample. In particular, one neutral dopant can't form a negative DX centre by taking another's electron.", "formula": "Zn8In9Ga9O36Ce", "nearest_dopants_apart_ang": 9.9, "vectors_ang": [[-4.966, 8.601, 0.0], [9.932, 0.0, 0.0], [4.966, -0.956, -8.588]]}, "structure": {"method": "r²SCAN in VASP 6.6.1 (our patched build), on a k-mesh of 3×3×3, through Γ, with our own optimiser. PBEsol first relaxed 6 starts with no symmetry in a cell of 63 atoms: the dopant on its site, with its neighbours moved out or in, with a bond broken in either of two ways, and shaken. r²SCAN then relaxed the lowest few there, each with the symmetry that it nearly had, and the best once more with no symmetry and a bond stretched. That search was repeated in a cell of 28 atoms, where free electrons cost more, and its best form, if new, was tried too. A form with less symmetry is taken only if it's lower by about 0.03 eV. In r²SCAN, a dopant whose valence differs from the replaced atom's began with a moment, and unless one is given lost it, or was lower without it. A hybrid's own relaxation, which wasn't run, might trap a carrier that this leaves free.", "known_error": "The search can miss a lower form for a dopant with two or more spare electrons. ", "site": "Zn site, beside 4 O", "point_group": "m", "dopant's_move_ang": 0.09, "bonds_ang": ["O 2.173", "O 2.221", "O 2.228", "O 2.228"], "moment_bohr_magnetons": 0.9, "the_replaced_atom's_bonds_ang": ["O 1.969", "O 1.993", "O 1.993", "O 1.993"], "atoms_near_the_dopant_ang": ["Ce 0.000 0.000 0.000", "O 0.000 -0.002 -2.173", "O 0.000 2.109 0.695", "O -1.836 -1.049 0.704", "O 1.836 -1.049 0.704", "O 0.000 0.011 2.507", "Ga -1.684 -0.985 2.669", "Ga 1.684 -0.985 2.669", "Ga 0.000 1.963 2.690", "Zn 3.383 0.012 0.053", "Zn -3.383 0.012 0.053", "Zn 1.688 -2.931 0.060", "Zn -1.688 -2.931 0.060", "Zn -1.697 2.938 0.075", "Zn 1.697 2.938 0.075", "In 0.000 1.958 -3.083", "In -1.685 -0.968 -3.116", "In 1.685 -0.968 -3.116", "O 3.262 -0.002 -1.893", "O -3.262 -0.002 -1.893", "O 1.653 -2.815 -1.894", "O -1.653 -2.815 -1.894", "O -1.630 2.843 -1.880", "O 1.630 2.843 -1.880", "O 0.000 -3.801 0.639", "O 3.299 1.900 0.648", "O -3.299 1.900 0.648"], "notes": ["This cell's shape keeps only a mirror of the crystal's symmetry."]}, "lattice_strain": {"method": "r²SCAN in VASP 6.6.1 (our patched build): the doped cell's stress, less the undoped cell's and corrected for the plane waves' cutoff and the forces left on its atoms, over the host's stiffness. This is the strain that would free the cell, to first order, averaged over the dopant's orientations. It includes the free carriers' own effect. The bands below are at the undoped lattice, and the gap's further change is the undoped host's under this strain, in r²SCAN.", "known_error": "Against measured lattices, for 17 dopants in Si, Ge, diamond, GaAs, GaSb and two oxides, the median error in the strain over the dopants' density was 0.25 Å³, or 9%, with every sign right, which passed our check. In those oxides, Nb's in SrTiO₃ was 1% too large, and Sn's in In₂O₃ 37% too small. It has no layered host.", "mean_linear_strain_percent": 0.841, "by_axis_percent": {"across c": 0.473, "along c": 1.577}, "linear_strain_over_the_dopants'_density_ang3": 6.17, "gap's_further_change_eV": -0.116}, "bands": {"method": "Each method is a self-consistent run in VASP 6.6.1 (our patched build) on the structure above, with a Gaussian smearing of 0.08 eV and no spin–orbit coupling. Our own script unfolds its orbitals by projecting them on the host's Bloch states. A doped cell's band edge is where most of the weight of the host's edge state has gone, so the dopant's own states may lie in the gap beyond it. Where the dopant splits degenerate states, an edge or valley is the mean of those that fold onto one k-point of the cell. Changes are from the same cell with no dopant, and an edge's own shift is against the mean potential at the cores of the host's atoms beyond the dopant's neighbours. A share on an atom is that of the weight within all the atoms' spheres. Carriers count as free where over half of their orbital (or 35%, if that gives a whole number of them) lies on the host's few states nearest the edge, or nearly all on its nearest dozen, and the edge itself holds some. Two filled orbitals that share one such state evenly count as one. The plane waves reach 430 eV, with the PAW files Ce_GW, Ga_d_GW, In_d_GW, O_GW and Zn_GW. The undoped host's Fermi surface for that many carriers comes from fine k-meshes of its primitive cell, in the same method, at 0 K, and gives the rigid bands' values. The unfolded band's shift and slope at one pair of k-points then give the values with the dopant, and those with the same carriers in a uniform background in its place. Those points lie away from the array's Bragg planes, on HSE06's surface for the nearest of 0.5, 1, 2 or 3 carriers in the cell. An ordered array also slows an orbital just by mixing in the host's states that it folds nearby, as a random alloy wouldn't. So the slope is divided by that which the same mixture of up to 14 of the nearest would have in the rigid bands. The Fermi level and the edges keep the array's repulsion between those states, except among nearly level ones, whose mean is taken. The optical mass is ne²/ε₀ωp², with ωp unscreened, so a measured plasma edge lies lower by about √ε∞. It has no enhancement by phonons. None of these functionals has the carriers' dynamical screening, which narrows a real doped crystal's gap, and only the hybrid has part of their exchange. The absorption edge is the lowest vertical transition that the carriers don't block, whether or not it's allowed, with no excitons or band tails. The band that holds no carriers is taken to shift as its edge does. The array folds host states near the conduction edge onto each other, and the dopant's self-consistent potential mixes them. The scattering potential is the root-mean-square matrix element between those that first become nearly level, about 1.51 eV from the edge and 0.73 Å⁻¹ apart, times the cell's volume. Where a second band is nearly level at the same wavevector, the mean includes the element with it too, which may be zero by symmetry. In the Born approximation the rate of scattering between them goes as its square. It isn't a mobility, and says nothing of scattering between other states. It's left out where the dopant mixes them strongly with further levels. Levels are from the doped cell's valence edge, and their ranges are over the k-points that were run. The dopant's own are the states with over a quarter of their weight on it, within the energies that were looked at.", "known_error": "The masses missed our check against measured plasma energies: for 10 pairs of host and dopant, HSE06's median error was 32%, and the meta-GGAs' 19 to 34%. In HSE06, Mo in In₂O₃ got no mass, and counts as a miss. P in Ge was within 1%, Sn in In₂O₃ about 10% too light, C in GaAs 45% too heavy, and Nb in SrTiO₃ 65% too light. Two labs' masses for Al in ZnO themselves differ by a factor of 1.8. The rise of the absorption edge, or of the Fermi level over the valence edge, missed our check: for 10 donors in oxides and GaN, HSE06's was always above the measured one, by a median of 0.24 eV, or 82%, and the meta-GGAs' by 0.23 to 0.29 eV. It had the right order in 39 of the 41 pairs of one lab's samples that differ by over 0.05 eV. The gap's narrowing by carriers missed our check: for Si in β-Ga₂O₃ and Zn in GaAs, HSE06 gave only about 12% of that inferred from measurements, and the meta-GGAs about 5%. Which of a dopant's carriers are bound, and its own levels, weren't checked against measurements, and one dopant in a cell can't be a mixture of charge states. Mo on 6.25% of In₂O₃'s In sites has no free electrons here in HSE06, though measured Mo-doped films have 2 to 5×10²⁰ cm⁻³. In our tests on F in ZnO and Al in Si, a cutoff of 620 eV with finer grids moved the meta-GGAs' change of gap, Fermi level and mass by at most 1%. For Al in 54 atoms of Si, a finer k-mesh moved HSE06's by 3%, 1% and under 1%. The array's shape matters. For 147 dopants in two shapes of cell, scaled to one concentration, r²SCAN's change of gap differed by a median of 0.012 eV (28% of it), and for one in ten by over 0.04 eV, or more than its own size. Between two shapes of cell, for 120 donors and acceptors in r²SCAN, the dopant's effect on the Fermi level differed by a median of 0.006 eV (2% of its depth), and for one in ten by over 0.04 eV (9%). Its effect on the mass differed by under 4% of the mass for nine in ten. ", "HSE06, a screened hybrid": {"k_mesh": "2×2×2, shifted off Γ", "spin": "It was started with a moment, and the array's moments are all parallel. An edge's level is the two spins' mean.", "outcome": "Each dopant gives 1 free electron to the host's conduction band, or 1.4×10²¹ cm⁻³.", "moment_bohr_magnetons": {"cell": 1.0, "in_the_dopant's_sphere": 0.93, "in_its_neighbours'": -0.02}, "undoped_gap_eV": 2.995, "gap_change_eV": 0.066, "conduction_edge": {"shift_eV": -0.107, "weight_kept_percent": 91, "on_the_dopant_percent": 2.7, "minority_spin_over_majority_eV": -0.001}, "valence_edge": {"shift_eV": -0.173, "weight_kept_percent": 73, "on_the_dopant_percent": 0.4, "split_in_the_majority_spin_between": [{"shift_eV": -0.621, "weight_percent": 9}, {"shift_eV": -0.174, "weight_percent": 72}], "minority_spin_over_majority_eV": 0.001}, "free_electrons": {"with_the_dopant": {"fermi_level_above_the_conduction_edge_eV": 1.33, "fermi_level_above_the_valence_edge_eV": 4.391, "absorption_edge's_rise_eV": 1.405, "optical_mass_in_electron_masses": 0.447, "unscreened_plasma_energy_eV": 2.05}, "undoped_in_a_uniform_background": {"gap_change_eV": -0.13, "fermi_level_above_the_conduction_edge_eV": 1.374, "absorption_edge's_rise_eV": 1.253, "optical_mass_in_electron_masses": 0.441, "unscreened_plasma_energy_eV": 2.06}, "undoped_with_rigid_bands": {"fermi_level_above_the_conduction_edge_eV": 1.329, "absorption_edge's_rise_eV": 1.338, "optical_mass_in_electron_masses": 0.453, "optical_mass_by_axis": {"across c": 0.424, "along c": 0.526}, "unscreened_plasma_energy_eV": 2.04, "states_at_the_fermi_level_per_eV_cm3": 2e+21}}, "band_at_the_fermi_surface": {"slope_over_the_undoped_band's": 1.01, "with_only_the_seven_nearest_put_down_to_the_array": 1.01, "with_the_array's_own_slowing": 1.0, "weight_kept_percent": 95, "on_the_dopant_percent": 1.1, "mostly_in_its_shell": "f", "on_the_replaced_atom_when_undoped_percent": 0.9}, "scattering_potential_for_electrons_eV_ang3": 9.0, "impurity_bands_in_the_gap": [{"spin": "majority", "mean_eV": 2.81, "range_eV": [2.8, 2.81], "filled_percent": 100, "on_the_dopant_percent": 98, "on_its_neighbours_percent": 0, "can_hold_electrons": 1}], "dopant's_own_levels": [{"shell": "f", "lies": "in the gap", "spin": "majority", "mean_eV": 2.81, "range_eV": [2.8, 2.81], "filled_percent": 100, "on_the_dopant_percent": 98}], "energies_looked_at_eV": [-1.2, 6.6], "notes": ["The dopant's effect on the Fermi level's depth is uncertain, as another method's note shows."]}, "r²SCAN, a meta-GGA": {"k_mesh": "3×3×3, through Γ", "spin": "It was started with a moment, and the array's moments are all parallel. An edge's level is the two spins' mean.", "outcome": "Each dopant gives 1 free electron to the host's conduction band, or 1.4×10²¹ cm⁻³.", "moment_bohr_magnetons": {"cell": 0.9, "in_the_dopant's_sphere": 0.81, "in_its_neighbours'": -0.03}, "undoped_gap_eV": 1.749, "gap_change_eV": 0.216, "conduction_edge": {"shift_eV": 0.025, "weight_kept_percent": 94, "on_the_dopant_percent": 1.1, "minority_spin_over_majority_eV": 0.007}, "valence_edge": {"shift_eV": -0.192, "weight_kept_percent": 78, "on_the_dopant_percent": 0.4, "minority_spin_over_majority_eV": 0.001}, "free_electrons": {"undoped_in_a_uniform_background": {"gap_change_eV": -0.002, "fermi_level_above_the_conduction_edge_eV": 1.344, "absorption_edge's_rise_eV": 1.35, "optical_mass_in_electron_masses": 0.463, "unscreened_plasma_energy_eV": 2.01}, "undoped_with_rigid_bands": {"fermi_level_above_the_conduction_edge_eV": 1.338, "absorption_edge's_rise_eV": 1.346, "optical_mass_in_electron_masses": 0.464, "optical_mass_by_axis": {"across c": 0.444, "along c": 0.512}, "unscreened_plasma_energy_eV": 2.01, "states_at_the_fermi_level_per_eV_cm3": 2.1e+21}}, "scattering_potential_for_electrons_eV_ang3": 6.0, "dopant's_own_levels": [{"shell": "f", "lies": "in the conduction band", "spin": "majority", "mean_eV": 3.16, "range_eV": [3.15, 3.16], "filled_percent": 90, "on_the_dopant_percent": 98}, {"shell": "f", "lies": "in the conduction band", "spin": "majority", "mean_eV": 4.56, "range_eV": [3.94, 5.01], "filled_percent": 0, "on_the_dopant_percent": 84}, {"shell": "f", "lies": "in the conduction band", "spin": "minority", "mean_eV": 5.06, "range_eV": [4.43, 5.72], "filled_percent": 0, "on_the_dopant_percent": 80}], "energies_looked_at_eV": [-1.2, 5.5], "notes": ["We couldn't follow the unfolded band at the sampled k-points, where the dopant mixes strongly with it or another band crosses it, so it's given no Fermi level or mass."]}, "TASK, a meta-GGA made for band gaps": {"k_mesh": "3×3×3, through Γ", "spin": "It was started with a moment, and the array's moments are all parallel. An edge's level is the two spins' mean.", "outcome": "Each dopant gives 1 free electron to the host's conduction band, or 1.4×10²¹ cm⁻³.", "moment_bohr_magnetons": {"cell": 0.94, "in_the_dopant's_sphere": 0.88, "in_its_neighbours'": -0.04}, "undoped_gap_eV": 2.671, "gap_change_eV": 0.181, "conduction_edge": {"shift_eV": -0.02, "weight_kept_percent": 94, "on_the_dopant_percent": 1.2, "minority_spin_over_majority_eV": 0.015}, "valence_edge": {"shift_eV": -0.201, "weight_kept_percent": 79, "on_the_dopant_percent": 0.4, "minority_spin_over_majority_eV": 0.0}, "free_electrons": {"with_the_dopant": {"fermi_level_above_the_conduction_edge_eV": 1.213, "fermi_level_above_the_valence_edge_eV": 4.064, "absorption_edge's_rise_eV": 1.402, "optical_mass_in_electron_masses": 0.49, "unscreened_plasma_energy_eV": 1.96}, "undoped_in_a_uniform_background": {"gap_change_eV": -0.034, "fermi_level_above_the_conduction_edge_eV": 1.261, "absorption_edge's_rise_eV": 1.239, "optical_mass_in_electron_masses": 0.47, "unscreened_plasma_energy_eV": 2.0}, "undoped_with_rigid_bands": {"fermi_level_above_the_conduction_edge_eV": 1.249, "absorption_edge's_rise_eV": 1.26, "optical_mass_in_electron_masses": 0.474, "optical_mass_by_axis": {"across c": 0.443, "along c": 0.549}, "unscreened_plasma_energy_eV": 1.99, "states_at_the_fermi_level_per_eV_cm3": 2.1e+21}}, "band_at_the_fermi_surface": {"slope_over_the_undoped_band's": 0.97, "with_only_the_seven_nearest_put_down_to_the_array": 0.97, "with_the_array's_own_slowing": 0.96, "weight_kept_percent": 90, "on_the_dopant_percent": 5.2, "mostly_in_its_shell": "f", "on_the_replaced_atom_when_undoped_percent": 0.8}, "scattering_potential_for_electrons_eV_ang3": 11.0, "dopant's_own_levels": [{"shell": "f", "lies": "in the conduction band", "spin": "majority", "mean_eV": 3.91, "range_eV": [3.91, 3.91], "filled_percent": 93, "on_the_dopant_percent": 98}, {"shell": "f", "lies": "in the conduction band", "spin": "majority", "mean_eV": 5.02, "range_eV": [4.58, 5.35], "filled_percent": 0, "on_the_dopant_percent": 87}, {"shell": "f", "lies": "in the conduction band", "spin": "minority", "mean_eV": 5.76, "range_eV": [5.25, 6.66], "filled_percent": 0, "on_the_dopant_percent": 84}], "energies_looked_at_eV": [-1.1, 6.4], "notes": ["The dopant's effect on the Fermi level's depth is uncertain. Against the uniform background it's -0.05 eV by the sampled k-points, but +0.03 eV by the two cells' own k-meshes, of a depth of 1.21 eV."]}, "LAK, a meta-GGA made for gaps and bonding": {"k_mesh": "3×3×3, through Γ", "spin": "It was started with a moment, and the array's moments are all parallel. An edge's level is the two spins' mean.", "outcome": "Each dopant gives 1 free electron to the host's conduction band, or 1.4×10²¹ cm⁻³.", "moment_bohr_magnetons": {"cell": 0.96, "in_the_dopant's_sphere": 0.95, "in_its_neighbours'": -0.03}, "undoped_gap_eV": 1.981, "gap_change_eV": 0.236, "conduction_edge": {"shift_eV": 0.047, "weight_kept_percent": 94, "on_the_dopant_percent": 1.1, "minority_spin_over_majority_eV": 0.008}, "valence_edge": {"shift_eV": -0.19, "weight_kept_percent": 79, "on_the_dopant_percent": 0.4, "minority_spin_over_majority_eV": 0.001}, "free_electrons": {"with_the_dopant": {"fermi_level_above_the_conduction_edge_eV": 1.259, "fermi_level_above_the_valence_edge_eV": 3.477, "absorption_edge's_rise_eV": 1.503, "optical_mass_in_electron_masses": 0.477, "unscreened_plasma_energy_eV": 1.98}, "undoped_in_a_uniform_background": {"gap_change_eV": 0.017, "fermi_level_above_the_conduction_edge_eV": 1.312, "absorption_edge's_rise_eV": 1.337, "optical_mass_in_electron_masses": 0.463, "unscreened_plasma_energy_eV": 2.02}, "undoped_with_rigid_bands": {"fermi_level_above_the_conduction_edge_eV": 1.309, "absorption_edge's_rise_eV": 1.317, "optical_mass_in_electron_masses": 0.464, "optical_mass_by_axis": {"across c": 0.443, "along c": 0.511}, "unscreened_plasma_energy_eV": 2.01, "states_at_the_fermi_level_per_eV_cm3": 2.1e+21}}, "band_at_the_fermi_surface": {"slope_over_the_undoped_band's": 0.97, "with_only_the_seven_nearest_put_down_to_the_array": 0.97, "with_the_array's_own_slowing": 0.96, "weight_kept_percent": 93, "on_the_dopant_percent": 3.2, "mostly_in_its_shell": "f", "on_the_replaced_atom_when_undoped_percent": 0.9}, "scattering_potential_for_electrons_eV_ang3": 6.0, "dopant's_own_levels": [{"shell": "f", "lies": "in the conduction band", "spin": "majority", "mean_eV": 3.28, "range_eV": [3.28, 3.28], "filled_percent": 95, "on_the_dopant_percent": 98}, {"shell": "f", "lies": "in the conduction band", "spin": "majority", "mean_eV": 5.08, "range_eV": [4.21, 5.69], "filled_percent": 0, "on_the_dopant_percent": 78}, {"shell": "f", "lies": "in the conduction band", "spin": "minority", "mean_eV": 5.64, "range_eV": [5.02, 6.77], "filled_percent": 0, "on_the_dopant_percent": 72}], "energies_looked_at_eV": [-1.2, 5.7], "notes": ["The dopant's effect on the Fermi level's depth is uncertain. Against the uniform background it's -0.05 eV by the sampled k-points, but -0.00 eV by the two cells' own k-meshes, of a depth of 1.26 eV."]}, "agreement": "The methods agree on the number of free carriers. At the undoped lattice the gap widens in HSE06, r²SCAN, TASK and LAK. Against the rigid bands', the optical mass changes by no more than 8% in HSE06, TASK and LAK."}, "run_times": ["PBEsol relaxation of a doped cell in VASP, 12 runs (28 to 63 atoms): 180 to 1,958 s each on 8 vCPUs (AMD EPYC, Intel Xeon).", "r²SCAN relaxation of a doped cell in VASP, 11 runs (28 to 63 atoms): 2,727 to 11,139 s each on 32 vCPUs (AMD EPYC, Intel Xeon).", "r²SCAN relaxation of a doped cell in VASP, 4 runs (28 atoms): 1,076 to 7,812 s each on 16 vCPUs (AMD EPYC, Intel Xeon).", "r²SCAN bands of the doped cell in VASP (63 atoms): 2,751 s on 32 vCPUs (AMD EPYC).", "r²SCAN bands of the undoped cell in VASP (63 atoms): 956 s on 32 vCPUs (AMD EPYC).", "r²SCAN bands of the undoped cell with carriers in a uniform background in VASP (63 atoms): 1,035 s on 32 vCPUs (AMD EPYC).", "TASK bands of the doped cell in VASP (63 atoms): 2,482 s on 32 vCPUs (Intel Xeon).", "TASK bands of the undoped cell in VASP (63 atoms): 1,059 s on 32 vCPUs (AMD EPYC).", "TASK bands of the undoped cell with carriers in a uniform background in VASP (63 atoms): 1,201 s on 32 vCPUs (AMD EPYC).", "LAK bands of the doped cell in VASP (63 atoms): 2,068 s on 32 vCPUs (AMD EPYC).", "LAK bands of the undoped cell in VASP (63 atoms): 660 s on 32 vCPUs (AMD EPYC).", "LAK bands of the undoped cell with carriers in a uniform background in VASP (63 atoms): 669 s on 32 vCPUs (AMD EPYC).", "the doped cell's bands in VASP, with no result as it stopped with an error: 19,880 s on 32 vCPUs (Intel Xeon).", "HSE06 bands of the doped cell in VASP (63 atoms): 16,399 s on 32 vCPUs (AMD EPYC).", "HSE06 bands of the undoped cell in VASP (63 atoms): 5,249 s on 32 vCPUs (AMD EPYC).", "HSE06 bands of the undoped cell with carriers in a uniform background in VASP (63 atoms): 11,354 s on 32 vCPUs (Intel Xeon).", "r²SCAN stress of the doped cell in VASP (63 atoms): 4,791 s on 32 vCPUs (Intel Xeon).", "r²SCAN stress of the undoped cell in VASP (63 atoms): 613 s on 32 vCPUs (AMD EPYC)."]}